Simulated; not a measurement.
{"formula": "LaAuZnIn", "space_group": "F-43m", "property": "Bader charges", "method": {"name": "r²SCAN, with Bader's analysis of the density", "program": "our DFT code", "known_error": "In our tests on over 100 crystals, our DFT code's and VASP's mean charges of an element differed by 0.01 e in the median, and by about 0.3 e at most, in perchlorates, where our DFT code's match a calculation with all the electrons."}, "notes": ["A Bader charge is not an oxidation state: in a salt it's usually smaller, and in an alloy it also counts how the atoms share the space.", "Our own script averages the atoms' charges, and gives any maximum of the density on a bond between two like atoms of a non-metal or metalloid to those atoms.", "Electrons between the atoms, as in an electride, count as an atom's unless the density has a maximum there.", "The values leave out spin–orbit coupling."], "values": {"mean_charges_e": {"La": 1.46, "Au": -1.14, "Zn": -0.35, "In": 0.03}, "mean_basin_volumes_Å3": {"La": 21.2, "Au": 26.5, "Zn": 19.8, "In": 23.1}}, "structure": {"cell": {"a": 7.13}, "sites": [["La", "4a", 0, 0, 0], ["Au", "4c", 0.25, 0.25, 0.25], ["Zn", "4d", 0.75, 0.75, 0.75], ["In", "4b", 0.5, 0.5, 0.5]], "relaxed_in": "r²SCAN", "starting_structure": "a calculated one from the Alexandria database"}, "ground_state": {"method": "r²SCAN", "program": "our DFT code", "energy_above_hull_meV_per_atom": 88, "magnetic_order": "none"}, "run_times": {"this_property": ["Our DFT code, r²SCAN single point with Bader charges (4 atoms, 13×13×13 k-mesh): 15 s on 4 vCPUs (AMD EPYC)."]}}